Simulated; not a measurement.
{"formula": "SrSi2", "space_group": "P4_332", "property": "electric field gradients and quadrupole couplings", "method": {"name": "r²SCAN", "program": "dft", "known_error": "In our tests on 74 crystals, 83 quadrupole couplings of various elements lay typically 10% from the measured ones, and within 25% four times in five, though small ones can be far off."}, "notes": ["The gradients are for atoms at rest. Vzz is the tensor's principal value of largest size. A coupling is the size of eQVzz/h, for the isotope's tabulated quadrupole moment Q (Stone, IAEA, INDC(NDS)-0833, 2021)."], "caution": "Some of these results are doubtful; see the notes after them.", "structure": {"cell": {"a": 6.544}, "sites": [["Sr", "4a", 0.125, 0.125, 0.125], ["Si", "8c", 0.4218, 0.4218, 0.4218]], "relaxed_in": "r²SCAN", "starting_structure": "a measured one from the Crystallography Open Database"}, "values": {"sites": {"Sr": {"Vzz_1e21_V_per_m2": 3.64, "asymmetry": 0.0, "Vzz_axis": "along ⟨111⟩ (towards a neighbouring Si)", "isotope": "87Sr", "quadrupole_coupling_size_MHz": 26.9, "highest_NQR_line_MHz": 4.48}, "Si": {"Vzz_1e21_V_per_m2": -3.98, "asymmetry": 0.0}}}, "ground_state": {"method": "r²SCAN", "program": "dft", "energy_above_hull_meV_per_atom": 0, "magnetic_order": "none"}, "notes_on_the_results": {"notes": ["At Si, a coarser mesh of k-points may change the gradient by up to a quarter, or by 0.04 × 10²¹ V/m² where it is small.", "The remaining notes are on the crystal's structure and ground state.", "The ground state's bands, in r²SCAN, touch or overlap only slightly, and that functional can close a real gap."]}, "run_times": {"this_property": ["r²SCAN single point with electric field gradients, 2 runs (12 atoms): 11 s (686 k-points) and 14 s (500 k-points) on 4 vCPUs."]}}